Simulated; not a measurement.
{"formula": "Cd2P2Se6", "space_group": "R-3", "property": "lattice thermal conductivity", "of": {"temperature_K": 600}, "method": {"name": "the phonons' Boltzmann equation with three-phonon, four-phonon and isotope scattering, and wave-like tunnelling between branches, on forces from r²SCAN+rVV10", "program": "The DFT code, phono3py 4.13 and FourPhonon 1.3, with our own scripts for the force constants", "known_error": "Our test against measurement left out runs that failed such a check."}, "notes": ["The crystal is taken as perfectly ordered, and any mixing of its elements on one kind of site, as in a solid solution, would usually lower the conductivity, and greatly if their masses differ widely.", "Wavevectors q are in the reciprocal axes of the conventional cell.", "The remaining notes are on the crystal's structure and ground state.", "The gap in r²SCAN+rVV10 is typically 20 to 30% too narrow, by our tests."], "caution": "Some of these results are doubtful; see the notes after them.", "structure": {"cell": {"a": 6.519, "c": 20.222}, "sites": [["Cd", "6c", 0, 0, 0.1721], ["P", "6c", 0, 0, 0.4441], ["Se", "18f", 0.013, 0.3281, 0.5875]], "relaxed_in": "r²SCAN+rVV10", "starting_structure": "a calculated one from the Materials Project"}, "values": {"conductivity_W_per_m_K": null}, "ground_state": {"method": "r²SCAN+rVV10", "program": "dft", "energy_above_hull_meV_per_atom": 0, "magnetic_order": "none"}, "notes_on_the_results": {"notes": ["The conductivity isn't settled, since much of the heat would pass by tunnelling between modes, which this method overestimates in a crystal of weakly bound layers, chains or molecules.", "The solution itself came to 0.66 W/(m K), as a mean over directions. That and the figures below may be far off, and count as no values. The force constants were fitted to the forces in 142 randomly displaced supercells, with Born charges found by perturbation theory with r²SCAN.", "By direction, the solution came to 0.84 W/(m K) in the plane of a and b, and 0.30 along c. The lowest isn't settled, since much of it is tunnelling between modes, which this method overestimates across weakly bound layers or chains.", "The heat capacity is 1.63 MJ/(m³ K). In displacements as large as classical thermal motion's, the cubic forces are 24% of the harmonic ones. The strongest bonds set that figure, which says little of a loosely held atom. Over all the modes, most of which carry little heat, the phonons' widths are on average 7.3% of their frequencies. Four-phonon collisions make 25% of the scattering of those that carry the heat.", "Half of the heat is carried by phonons below 31 cm⁻¹, and nine tenths below 83, in a spectrum that reaches 461 and whose widest gap runs from 312 to 429. Half is carried by free paths of over 9.8 nm, in modes that hold 0.78% of the heat capacity. Half is carried by phonons that are faster than 1.8 km/s, and half by those that live longer than 3.9 ps. These medians follow whichever modes still carry the heat, so more scattering can raise them.", "By frequency, in steps of 20 cm⁻¹ from zero, the shares of the heat are 26, 37, 22, 5, 2, 2, 1 and 1%, with 4% above 160. By branch, counted from the lowest at each wavevector, the first 6 carry 24, 18, 21, 23, 1 and 2%, and the other 24 together 12%.", "These are the 8 modes with the largest shares of the heat on this mesh of 1,089 wavevectors, each with its number of equivalent wavevectors, its frequency, speed and lifetime, and their joint share: branch 3 at q = (1/11, 0, 0), ×6, 22 cm⁻¹, 4.0 km/s, 9.3 ps, 4.8%; branch 2 at q = (1/11, 0, 0), ×6, 13 cm⁻¹, 2.3 km/s, 18 ps, 3.1%; branch 1 at q = (1/11, 0, 0), ×6, 7 cm⁻¹, 1.3 km/s, 48 ps, 2.8%; branch 3 at q = (1/11, 0, 1/3), ×6, 24 cm⁻¹, 3.6 km/s, 7.2 ps, 2.8%; branch 1 at q = (1/11, 0, 1/3), ×6, 14 cm⁻¹, 1.8 km/s, 29 ps, 2.7%; branch 3 at q = (0, 1/11, 1/3), ×6, 24 cm⁻¹, 3.6 km/s, 6.1 ps, 2.4%; branch 3 at q = (0, 0, 1/3), ×2, 13 cm⁻¹, 2.3 km/s, 36 ps, 2.4%; branch 2 at q = (1/11, 0, 1/3), ×6, 14 cm⁻¹, 2.1 km/s, 18 ps, 2.3%. The modes nearest Γ also stand for the longer waves that the mesh misses, so their shares, and those of the lowest frequencies, depend on the mesh. The four-phonon rates are sampled at random, so the lifetime and share of a mode that is scattered mostly that way can be far off.", "It would be 35% higher without four-phonon scattering, the same with one isotope of each element, and the same by relaxation times, which treat every collision as resisting the flow. Tunnelling between modes gives 25% of it, or 0.16 W/(m K), which is left out of the shares of the heat above. Our own correction for the longest sound waves, which phono3py's mesh samples poorly, gives 9% of the conductivity. In grains of 100 nm, whose walls scatter every phonon, it is 0.58 W/(m K), or 88% as much. That includes 0.16 W/(m K) of tunnelling, which was calculated again with the walls' scattering added to the modes' widths. Of the heat in those grains, tunnelling aside, half is carried below 36 cm⁻¹ and nine tenths below 92, and the lowest three branches carry 58%. Tunnelling isn't calculated again for the mean values without four-phonon scattering and with one isotope of each element, but is held at 0.16 W/(m K).", "By the fitted force constants, the lowest optical mode at Γ is 30 cm⁻¹, with 59% of its kinetic energy on Cd and 41% on Se; and the lowest mode of the waves that double the cell, at q = (0, 0, 3/2), is 23 cm⁻¹, moving the atoms mostly perpendicular to c, with 58% of its kinetic energy on Se and 35% on Cd. Under 40 cm⁻¹ the fit can be off by tens of cm⁻¹, and can hide a weak instability. A mode can be low because its atoms are heavy, so these shares needn't show which atom is held most loosely.", "At 600 K its phonons are strongly damped. Heat then also shifts their frequencies, which is left out, and can change the value by a third or more.", "A separate calculation of its harmonic spectrum, by frozen waves, found no imaginary mode at its own wavevectors."]}, "run_times": {"this_property": ["Drawing of randomly displaced supercells: 2 s on 4 vCPUs (AMD EPYC).", "r²SCAN+rVV10 single point, 146 runs: from 7 s (30 atoms, 12 k-points) to 32 s (50 atoms, 9 k-points) on 16 vCPUs (AMD EPYC), summing to 38 min.", "r²SCAN DFPT permittivity and Born charges with their ground state (10 atoms, 4×4×4 k-mesh, further k-points of its own for the field's response): 38 s on 16 vCPUs (AMD EPYC).", "phono3py and FourPhonon, phonon Boltzmann transport with three-phonon scattering and randomly sampled four-phonon processes, after a fit of force constants to given forces (10 atoms, 1,089 three-phonon q-points): 3.5 min on 16 vCPUs (AMD EPYC).", "Together these used 11 vCPU-hours."]}}